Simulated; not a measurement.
{"step": "CH3CHCH* → CH3CCH* + H*", "face": "Mo₃Si(110)", "about": "Part of a network of reactions for the thermal atomic layer deposition of Mo3Si on itself. The slab was cut from the crystal at rev-vdW-DF2's lattice (a = 4.891 Å), and is 6.7 Å thick, with its lowest 44% of atoms held and Si outermost. In rev-vdW-DF2 it had the lowest surface energy of 15 endings of 5 low-index faces that aren't polar, each in its smallest cell, at chemical potentials midway between those of the film's equilibria with its two neighbouring solids. In rev-vdW-DF2's tests of this slab with Cl, CO and an adatom, a finer k-mesh than the energies' moved an energy of adsorption by up to 0.008 eV (0.5%), a wider cell (where the site was the same) by 0.005 eV (0.3%), and more held layers by 0.05 eV (3.1%), where the percentages are of those energies' mean size.", "method": "Plane-wave PAW DFT in our DFT code. rev-vdW-DF2 made the structures and vibrations, from starts that learned potentials proposed, and r²SCAN+rVV10, optB88-vdW and RPBE are single points on those structures. optB88-vdW is close kin to rev-vdW-DF2, so their agreement shows little, and RPBE has no dispersion, so it binds large fragments too weakly. A star marks what is adsorbed. Each fragment is alone in its cell on a clean face, where a film that grows is crowded and rough. Energies are electronic, with no zero-point energy unless they say so. The slab is Mo48Si24, with its lowest 32 atoms held, in a cell of 1.35 nm² by 25 Å, with a dipole correction. Its k-mesh is 2×2 shifted for structures and 3×3 shifted for energies, which are extrapolated from a Gaussian smearing of 0.2 eV. Each energy had a search for lower electronic states. rev-vdW-DF2's also tested for a magnet, and the other methods have spin only where it found one. Wavenumbers are with the slab held still, so by the reduced mass the stretch of a bond to one of its atoms is too low, by up to about half where that atom is much the lighter. Reactants and products are each at their lowest found, and apart, from runs that aren't among those timed here. Atoms count as bonded within 1.22 times the sum of their covalent radii plus 0.1 Å, and hollows of different stacking aren't told apart.", "search": "The learned potential PET-MAD began 18 scans and 40 guesses with the bonds half made, and refined the lowest, which it also tried at 24 other places. Another learned potential climbed from 32 copies of the lowest tops. DFT tried 4 of the lowest paths, and a lower one may exist. Moves between sites and conformers are taken to be faster than the step. One calculator jumped between all these structures, which is the likely cause of any warning on its trajectory's energy.", "known_errors": ["Against 15 barriers of small molecules on Ru, Rh, Ir and NiAl, derived from measurements (three are those of functionals that match molecular beams, one of them RPBE), the mean absolute error was 0.41 eV (46% of the mean size) in rev-vdW-DF2, 0.50 (55%) in r²SCAN+rVV10, 0.35 (39%) in optB88-vdW and 0.16 (18%) in RPBE. On average rev-vdW-DF2 put the 7 from the gas 0.56 eV (77%) too low, the 5 splittings on the surface 0.29 eV (31%) too low and the 3 recombinations 0.28 eV (22%) too high. In rev-vdW-DF2, 29 differences between them of over 0.2 eV (0.87 on average) were 58% off, and 86% had the right sign. So rev-vdW-DF2 missed our pass mark (0.2 eV and 25%, with differences under 50% off and 85% right in sign). RPBE met it. Trends between faces are barely tested. No measured case had a halogen, a precursor or a large ligand, or was on Mo or a silicide.", "A random 162 steps were searched again on PET-MAD alone, about three times as hard and from another seed. In rev-vdW-DF2 its top was over 0.1 eV lower (about 14% of a typical barrier) in 24, and that much higher in 11. Only 10 of the lower ones were converged saddles that lead to the products, and those were at most 0.5 eV lower.", "As a test of the program alone, VASP made r²SCAN+rVV10 single points on the same structures for 1099 steps of smaller fragments without spin. Its barriers differed from our DFT code's by a mean 0.004 eV (0.6% of their mean size), and by at most 0.03."], "outcome": "The top is a saddle that was converged on DFT's forces, with a negative curvature along its mode. DFT relaxations from its two sides gave the structures before and after it. Those could stop at 0.05 eV/Å, so either may be a shelf and no true minimum.", "top_above_the_reactants_eV": {"rev-vdW-DF2": 0.74, "r²SCAN+rVV10": 0.79, "optB88-vdW": 0.82, "RPBE": 0.87, "range": "0.13 eV, 16% of their mean size (0.08 eV without RPBE)"}, "reaction_energy_eV": {"rev-vdW-DF2": 0.28, "r²SCAN+rVV10": 0.3, "optB88-vdW": 0.38, "RPBE": 0.43, "range": "0.15 eV, 43% of their mean size (0.10 eV without RPBE)", "signs": "agree"}, "rates": {"about": "By transition-state theory, at kT/h over the highest in free energy of the top and the two sides, with no tunnelling, diffusion or count of equivalent paths. Where two fragments meet, a constant is per site, and is to be multiplied by both coverages. The adsorbate's atoms vibrate harmonically on a rigid slab, with imaginary modes and those under 50 cm⁻¹ raised to that, which understates the entropy of what is loosely bound.", "°C": [200, 300, 400], "forward": {"rev-vdW-DF2_zero_point_change_to_the_top_eV": -0.17, "rev-vdW-DF2_prefactor_over_the_top_at_300_°C_per_s": "4.7e+12", "log10_rate_constant_per_s": {"rev-vdW-DF2": [6.6, 7.7, 8.5], "r²SCAN+rVV10": [6.0, 7.2, 8.1], "optB88-vdW": [5.7, 7.0, 7.9], "RPBE": [5.2, 6.6, 7.5], "range": [1.4, 1.1, 1.0], "range_without_RPBE": [0.9, 0.7, 0.6]}}, "backward": {"rev-vdW-DF2_zero_point_change_to_the_top_eV": -0.04, "rev-vdW-DF2_prefactor_over_the_top_at_300_°C_per_s": "1.2e+13", "log10_rate_constant_per_s": {"rev-vdW-DF2": [8.6, 9.4, 10.0], "r²SCAN+rVV10": [8.2, 9.1, 9.8], "optB88-vdW": [8.8, 9.6, 10.2], "RPBE": [8.8, 9.6, 10.2], "range": [0.6, 0.5, 0.4], "range_without_RPBE": [0.6, 0.5, 0.4]}}}, "in_rev-vdW-DF2": {"apart": {"CH3CHCH*": "C to 1 Mo and 1 Si; C to 1 Mo", "CH3CCH*": "C to 2 Mo; C to 1 Mo and 1 Si", "H*": "H to 3 Mo"}, "along_the_path": {"before": {"eV_against_the_top_on_the_structures_mesh": -0.36, "parting_C3–H4_Å": 1.16, "bonded": "C to 1 Mo and 1 Si; C to 2 Mo; H to 1 Mo"}, "top": {"eV_against_the_top_on_the_structures_mesh": 0.0, "parting_C3–H4_Å": 1.66, "bonded": "C to 1 Mo and 1 Si; C to 2 Mo; H to 1 Mo"}, "after": {"eV_against_the_top_on_the_structures_mesh": -0.32, "parting_C3–H4_Å": 2.52, "bonded": "C to 1 Mo and 1 Si; C to 2 Mo; H to 1 Mo and 1 Si"}}, "at_the_top": {"bonds_to_the_slab_Å": {"C1–Si(s)": [1.88], "C1–Mo(s)": [2.28], "C3–Mo(s)": [2.2, 2.64], "H4–Mo(s)": [1.76]}, "own_bonds_Å": {"C1–H2": 1.1, "C1–C3": 1.42, "C3–C5": 1.51, "C5–H6": 1.1, "C5–H7": 1.1, "C5–H8": 1.1}, "bader_charge_e": -1.25, "bader_charges_e": {"C1": -0.88, "H2": 0.04, "C3": -0.35, "H4": -0.14, "C5": 0.02, "H6": 0.03, "H7": 0.02, "H8": 0.01}, "work_function_eV": {"clean": 4.7, "with_it": 4.32}, "d_band_centre_of_the_bonded_atoms_when_clean_eV": -0.28, "largest_move_of_a_slab_atom_Å": 0.19, "wavenumbers_cm-1": "764i 89 172 185 257 271 380 430 591 641 746 929 974 1001 1137 1262 1339 1418 1426 1749 2917 2981 2987 3014", "structure_Å": "C1 0.00 0.00 1.34; H2 -0.05 -0.66 2.22; C3 0.78 1.19 1.36; H4 -0.15 2.55 1.18; C5 1.50 1.55 2.64; H6 2.08 0.70 3.02; H7 0.75 1.81 3.40; H8 2.17 2.42 2.52; Mo(s) 1.18 -0.65 -0.50; Si(s) -1.33 0.08 0.02; Mo(s) 0.44 2.36 -0.46"}}, "run_times": ["a search for a fragment's poses with the learned potential PET-MAD (80 atoms): 342 s on 16 vCPUs (AMD EPYC).", "a search for a step's saddles with the learned potential PET-MAD (80 atoms): 912 s on 16 vCPUs (Intel Xeon).", "rev-vdW-DF2 search for a saddle and its ends in our DFT code, with the learned potential PET-MAD choosing the steps, 2 runs (80 atoms): 869 to 3,997 s each on 16 vCPUs (AMD EPYC, Intel Xeon).", "rev-vdW-DF2 relaxation of a slab in our DFT code (72 atoms): 31 s on 16 vCPUs (AMD EPYC).", "rev-vdW-DF2 single point on a slab in our DFT code, with a search for lower electronic states, 3 runs (72 to 80 atoms): 15 to 279 s each on 16 vCPUs (AMD EPYC).", "r²SCAN+rVV10 single point on a slab in our DFT code, with a search for lower electronic states, 2 runs (72 to 80 atoms): 108 to 292 s each on 16 vCPUs (AMD EPYC, Intel Xeon).", "optB88-vdW single point on a slab in our DFT code, with a search for lower electronic states, 2 runs (72 to 80 atoms): 43 to 91 s each on 16 vCPUs (AMD EPYC).", "RPBE single point on a slab in our DFT code, with a search for lower electronic states, 2 runs (72 to 80 atoms): 35 to 73 s each on 16 vCPUs (AMD EPYC, Intel Xeon).", "searches for saddles and their ends with a learned potential, and not DFT (80 atoms): 21 s on one shared H100.", "rev-vdW-DF2 force constants of an adsorbate by finite differences in our DFT code, 2 runs (80 atoms): 358 to 580 s each on 16 vCPUs (AMD EPYC, Intel Xeon)."]}